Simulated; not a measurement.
{"formula": "PdSnSe", "space_group": "P2_13", "property": "relaxed structure and formation energy", "method": {"name": "r²SCAN", "program": "dft", "known_error": "On compounds other than oxides and halides in our tests, it missed measured formation enthalpies by 0.06 eV per atom and volumes by 1.6% on average. Its competing phases and elements may have used any of our builds. Put on one zero, their energies agreed within 0.13 meV per atom in nine of ten, but about one magnetic run in fifty ended in another state."}, "notes": ["A learned potential took the relaxation's first steps, and DFT finished it. No distortion of lower symmetry was looked for, except any that an order of spins or orbitals brings, so the crystal may be unstable against one.", "The values with spin–orbit coupling rest on a further run, with no atom moved. All the others leave it out.", "The hull is built from a list of measured and predicted phases of these elements, in the same method. Most of those were relaxed by a learned potential and then loosely by DFT, which in a few left the potential's cell as it was.", "In our tests the cohesive energies of 22 transition metals missed by 0.4 eV per atom on average, and a compound carries its elements' errors in proportion.", "The formation energy is relative to fcc Pd (ferromagnetic in r²SCAN, unlike the real metal; the moments lower that metal by about 10 meV per Pd atom), grey Sn and trigonal Se."], "caution": "Some of these results are doubtful; see the notes after them.", "structure": {"cell": {"a": 6.331}, "sites": [["Pd", "4a", 0.0043, 0.0043, 0.0043], ["Sn", "4a", 0.3807, 0.3807, 0.3807], ["Se", "4a", 0.6249, 0.6249, 0.6249]], "relaxed_in": "r²SCAN", "before_relaxation": {"source": "a calculated one, made by putting other elements into a structure from the Materials Project or the Crystallography Open Database and relaxing it with the learned potential PET-OMat", "space_group": "P2_13", "cell": {"a": 6.378}, "sites": [["Pd", "4a", 0.0056, 0.0056, 0.0056], ["Sn", "4a", 0.3795, 0.3795, 0.3795], ["Se", "4a", 0.6259, 0.6259, 0.6259]]}}, "values": {"formation_energy_eV_per_atom": -0.511, "energy_above_hull_meV_per_atom": 10, "cohesive_energy_eV_per_atom": 3.81, "band_gap_eV": 0.0, "states_at_fermi_level_per_eV_per_atom": 0.12, "unenhanced_sommerfeld_coefficient_mJ_per_K2_per_mol_of_atoms": 0.28, "density_g_per_cm3": 7.96, "volume_Å3_per_atom": 21.15, "magnetic_order": "none", "formation_energy_with_spin_orbit_eV_per_atom": -0.506, "band_gap_with_spin_orbit_eV": 0.0, "states_at_fermi_level_with_spin_orbit_per_eV_per_atom": 0.11, "dimensions_of_bonding": 3, "is_polar": false, "nearest_neighbours_Å": {"Pd–Se": 2.6, "Pd–Sn": 2.66}, "neighbours": {"Pd": "3 Se at 2.60 Å and 3 Sn at 2.66 Å", "Sn": "3 Pd at 2.66 Å and 1 Se at 2.68 Å [6 more Se at 3.52 to 3.59 Å]", "Se": "3 Pd at 2.60 Å and 1 Sn at 2.68 Å"}, "shortest_distances_of_other_pairs_Å": {"Sn–Sn": 3.88}, "lowest_mixture_of_other_formulas": [{"formula": "Pd2Sn", "space_group": "Pnma", "share_of_atoms": 0.5, "formation_energy_eV_per_atom": -0.528, "structure_is_from": "the Materials Project"}, {"formula": "SnSe2", "space_group": "P-3m1", "share_of_atoms": 0.5, "formation_energy_eV_per_atom": -0.426, "structure_is_from": "the Materials Project"}], "energy_above_that_mixture_meV_per_atom": -34}, "notes_on_the_results": {"notes": ["The states at the Fermi level are averaged over about 0.1 eV. Its bands overlap so little that this average may be what gives it most of them, so they and the Sommerfeld coefficient are only rough.", "Through its 3 Se, Pd shares corners with 6 Pd (Pd–Se–Pd 117°). That count leaves out Sn.", "The crystal lies 10 meV per atom above another structure of this formula, one from our own calculations in space group Pca2_1. That structure has a formation energy of −0.521 eV per atom and 21.1 Å³ per atom, and is listed with 12 atoms in its primitive cell. On its own mesh of k-points, that structure's gap is 0.1 eV in r²SCAN (a full calculation, which looks between those k-points, may find it up to 1 eV narrower, or closed).", "The relaxed crystal is itself among the listed phases, one built by analogy with a form of PtSnSe.", "No lower state came from starting with parallel spins.", "It has no gap, as the valence and conduction bands overlap, by at least 0.07 eV.", "With spin–orbit coupling it has no gap, as the valence and conduction bands overlap by at least 0.07 eV. Without it there is none, as they overlap by at least 0.07 eV. The two overlaps come from different k-points, so a change in them needn't all be the coupling's.", "Its bands, in r²SCAN, touch or overlap only slightly, and that functional can close a real gap."]}, "run_times": {"relaxation_and_ground_state": ["The learned potential PET-MAD, first guess at the structure, which DFT may not use (12 atoms): 12 s on 4 vCPUs (AMD EPYC).", "r²SCAN single point, 5 runs (12 atoms): from 12 s (54 k-points, spin-polarised) to 21 s (128 k-points, spin-polarised, light settings) on 4 vCPUs, summing to 81 s.", "r²SCAN relaxation (12 atoms, 250 k-points, 5 steps): 71 s on 4 vCPUs (Intel Xeon Platinum 8124M).", "r²SCAN single point with band energies, 4 runs (12 atoms, 250 k-points): from 23 s (bands at 15 k-points) to 2.8 min (bands at 198 k-points) on 4 vCPUs (Intel Xeon), summing to 4.1 min.", "r²SCAN single point with density of states (12 atoms, 5×5×5 k-mesh, 10×10×10 k-mesh for the density of states): 46 s on 4 vCPUs (Intel Xeon).", "r²SCAN+SOC single point with density of states (12 atoms, 5×5×5 k-mesh, 10×10×10 k-mesh for the density of states): 1.9 min on 16 vCPUs (AMD EPYC).", "r²SCAN+SOC single point with band energies (12 atoms, 5×5×5 k-mesh, bands at 12 k-points): 63 s on 4 vCPUs (Intel Xeon 6975P-C).", "Together these used 64 vCPU-minutes."]}}